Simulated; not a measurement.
{"formula": "MoAl5", "space_group": "P6_322", "property": "vacancy", "of": {"defect": "Al vacancy", "site": ["Al", "6g", 0.6629, 0, 0], "charge": 0}, "method": {"name": "r²SCAN supercell, relaxed in a fixed cell", "program": "dft", "known_error": "In 25 pure metals the vacancy's energy was 0.3 eV from the measured one on average and up to 1.1 eV off; no alloy or metallic compound was checked, and of magnetic compounds only two oxides, whose O vacancies were 0.3 and 0.9 eV too high."}, "notes": ["It is in a supercell of 48 atoms that repeats every 9.7 Å.", "In the compound the chemical potential of Al is at most its element's, and wherever it is lower, the vacancy costs less by as much.", "An element's sites are numbered in the order in which the structure lists them."], "caution": "Some of these results are doubtful; see the notes after them.", "values": {"formation_energy_with_its_atom_put_in_its_element_eV": 1.96, "the_same_with_no_atom_moved_eV": 2.35, "element_as": "fcc Al (space group Fm-3m)", "change_of_net_moment_muB": 0.0}, "structure": {"cell": {"a": 4.873, "c": 8.83}, "sites": [["Mo", "2c", "1/3", "2/3", 0.25], ["Al", "2b", 0, 0, 0.25], ["Al", "2d", "1/3", "2/3", 0.75], ["Al", "6g", 0.6629, 0, 0]], "relaxed_in": "r²SCAN", "starting_structure": "a measured one from the Crystallography Open Database"}, "ground_state": {"method": "r²SCAN", "program": "dft", "energy_above_hull_meV_per_atom": 0, "magnetic_order": "none"}, "notes_on_the_results": {"notes": ["Of the sites that DFT relaxed, the cheapest is Al3.", "Relaxing moves the nearest atoms: 2 Mo by 0.11 Å outwards on average; 10 Al by 0.08 Å inwards on average.", "The defect shifts the Fermi level of so small a cell, so the energy can lie 0.5 eV above a lone defect's.", "A learned potential (PET-OMat) gave DFT its first guesses, and found no other low minimum by pushing the atoms around this vacancy. Also relaxed: Al1, 0.22 eV higher (its largest move is Mo's 0.10 Å); Al2, 0.30 eV higher (its largest move is Mo's 0.09 Å)."]}, "run_times": {"this_property": ["The learned potential PET-OMat, relaxations of a supercell with a vacancy (47 atoms, 3 defect positions): 36 s on 16 vCPUs (AMD EPYC).", "r²SCAN relaxation in a fixed cell, 4 runs (3×3×3 k-mesh): from 49 s to 1.8 min (both of those: 47 atoms, 4 steps) on 16 vCPUs, summing to 4.5 min.", "r²SCAN single point, 10 runs (47 atoms): from 11 s (3×3×3 k-mesh) to 1.9 min (3×3×3 k-mesh, spin-polarised) on 16 vCPUs, summing to 8.8 min.", "r²SCAN single point, 2 runs (12 atoms): 4 s (108 k-points) and 21 s (768 k-points) on 4 vCPUs (AMD EPYC).", "Together these used 3.7 vCPU-hours.", "Its runs, timed or not, include those on the perfect crystal, but not any shared ones behind its element's energy."]}}